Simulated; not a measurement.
{"formula": "Y4HfCo5", "space_group": "P4/mmm", "property": "relaxed structure and formation energy", "method": {"name": "r²SCAN", "program": "dft", "known_error": "On magnetic metals in our tests, it missed measured formation enthalpies by 0.08 eV per atom and volumes by 2% on average. Its competing phases and elements may have used any of our builds. Put on one zero, their energies agreed within 0.13 meV per atom in nine of ten, but about one magnetic run in fifty ended in another state."}, "notes": ["A learned potential took the relaxation's first steps, and DFT finished it. No distortion of lower symmetry was looked for, except any that an order of spins or orbitals brings, so the crystal may be unstable against one.", "The values with spin–orbit coupling rest on a further run, with no atom moved and the spins started along c. All the others leave it out.", "The hull is built from a list of measured and predicted phases of these elements, in the same method. Most of those were relaxed by a learned potential and then loosely by DFT, which in a few left the potential's cell as it was.", "In our tests the cohesive energies of 22 transition metals missed by 0.4 eV per atom on average, and a compound carries its elements' errors in proportion.", "The states at the Fermi level are averaged over about 0.1 eV.", "A label such as Y1 counts that element's sites, in the structure's order.", "The formation energy is relative to hcp Y (ferromagnetic in r²SCAN, unlike the real metal; the moments lower that metal by about 40 meV per Y atom), hcp Hf and ferromagnetic fcc Co (lower in r²SCAN than its usual form).", "Our list of phases has no other structure of this formula, so none was compared.", "r²SCAN puts the magnetic metals Cr, Fe and Co too low in energy beside many of their compounds, so one that has been made can seem unstable, most of all where that element is among its competing phases. In our tests, the formation energies of CoSb, Co₂P, Zr₂Co, HfCo₂, FeGe, FeSi and Cr₃Si lay about 0.1 to 0.2 eV per atom above measured ones, but those of Pt's alloys with Cr or Fe (CrPt₃, FePt, FePt₃ and Fe₃Pt) lay about as far below.", "r²SCAN can give a metal moments that are too large, or that the real one lacks, and can choose the wrong order."], "values": {"formation_energy_eV_per_atom": -0.147, "energy_above_hull_meV_per_atom": 30, "cohesive_energy_eV_per_atom": 4.79, "band_gap_eV": 0.0, "states_at_fermi_level_per_eV_per_atom": 0.41, "unenhanced_sommerfeld_coefficient_mJ_per_K2_per_mol_of_atoms": 0.98, "density_g_per_cm3": 7.41, "volume_Å3_per_atom": 18.58, "magnetic_order": "antiferromagnetic", "kind_of_order_is_decided_in_this_method": true, "net_moment_μB_per_formula_unit": 0.0, "formation_energy_with_spin_orbit_eV_per_atom": -0.149, "band_gap_with_spin_orbit_eV": 0.0, "states_at_fermi_level_with_spin_orbit_per_eV_per_atom": 0.41, "dimensions_of_bonding": 3, "is_polar": false, "nearest_neighbours_Å": {"Hf–Co": 2.74, "Y–Co": 2.88}, "neighbours": {"Y1": "8 Co (4 at 2.88 and 4 at 3.02 Å), 1 Hf at 3.30 Å and 5 Y (4 at 3.32 and 1 at 3.40 Å)", "Y2": "8 Co (4 at 2.90 and 4 at 2.92 Å) and 6 Y (4 at 3.32, 1 at 3.40 and 1 at 3.41 Å)", "Hf": "8 Co at 2.74 Å, 2 Y at 3.30 Å and 4 Hf at 3.32 Å", "Co1": "8 Y at 2.90 Å and 4 Co at 3.32 Å", "Co2": "4 Hf at 2.74 Å, 5 Co (1 at 2.81 and 4 at 3.32 Å) and 4 Y at 3.02 Å", "Co3": "8 Y (4 at 2.88 and 4 at 2.92 Å) and 4 Co at 3.32 Å"}, "lowest_mixture_of_other_formulas": [{"formula": "YCo", "space_group": "R-3m", "share_of_atoms": 0.7, "formation_energy_eV_per_atom": -0.116, "structure_is_from": "the Materials Project"}, {"formula": "YHf2Co3", "space_group": "P4/mmm", "share_of_atoms": 0.3, "formation_energy_eV_per_atom": -0.317, "structure_is_from": "Alexandria"}], "energy_above_that_mixture_meV_per_atom": 30}, "structure": {"cell": {"a": 3.324, "c": 16.817}, "sites": [["Y", "2g", 0, 0, 0.1962], ["Y", "2g", 0, 0, 0.3986], ["Hf", "1a", 0, 0, 0], ["Co", "1d", 0.5, 0.5, 0.5], ["Co", "2h", 0.5, 0.5, 0.0835], ["Co", "2h", 0.5, 0.5, 0.2956]], "relaxed_in": "r²SCAN", "before_relaxation": {"source": "a guess, made by putting other elements into a known structure and scaling its cell", "space_group": "P4/mmm", "cell": {"a": 3.253, "c": 16.895}, "sites": [["Y", "2g", 0, 0, 0.1958], ["Y", "2g", 0, 0, 0.3985], ["Hf", "1a", 0, 0, 0], ["Co", "1d", 0.5, 0.5, 0.5], ["Co", "2h", 0.5, 0.5, 0.0864], ["Co", "2h", 0.5, 0.5, 0.2958]]}}, "run_times": {"relaxation_and_ground_state": ["The learned potential PET-OMat, first guess at the structure, which DFT may not use (10 atoms): 7 s on 4 vCPUs (AMD EPYC).", "r²SCAN single point, 7 runs (10 atoms): from 13 s (256 k-points, light settings) to 32 s (256 k-points, spin-polarised, light settings) on 4 vCPUs (AMD EPYC), summing to 2.5 min.", "r²SCAN single point, 19 runs (spin-polarised): from 11 s (20 atoms, 128 k-points, light settings) to 47 s (40 atoms, 64 k-points, light settings) on 16 vCPUs (AMD EPYC), summing to 6.1 min.", "r²SCAN relaxation, 4 runs (spin-polarised, 5 steps): from 20 s (10 atoms, 256 k-points) to 42 s (20 atoms, 120 k-points) on 16 vCPUs (AMD EPYC), summing to 1.8 min.", "r²SCAN single point (10 atoms, 256 k-points, spin-polarised, light settings): 53 s on 4 vCPUs (AMD EPYC).", "r²SCAN single point, 4 runs (20 atoms, 128 k-points, spin-polarised, light settings): 23 s to 3.1 min each on 16 vCPUs (AMD EPYC), summing to 8.7 min.", "r²SCAN single point with band energies (20 atoms, 242 k-points, bands at 108 k-points, spin-polarised): 80 s on 16 vCPUs (AMD EPYC).", "r²SCAN single point with density of states (20 atoms, 81 k-points, 648-point k-mesh for the density of states, spin-polarised): 37 s on 16 vCPUs (AMD EPYC).", "r²SCAN+SOC single point with density of states (20 atoms, 81 k-points, 648-point k-mesh for the density of states): 2.3 min on 16 vCPUs (AMD EPYC).", "Together these used 5.8 vCPU-hours."]}}